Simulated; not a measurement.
{"formula": "CuZn2AlS4", "space_group": "I-42m", "property": "large polarons", "method": {"name": "r²SCAN, by Fröhlich's model and Feynman's solution of it, from the band masses, the Born charges and the vibrations at Γ", "program": "dft", "known_error": "In our tests on six simple semiconductors and halides, the electrons' coupling lay within 20% of the value that follows from measurements in five (listed by Devreese, arXiv:cond-mat/0004497) and was half of it in CuCl (whose measured phonon we took from memory), and holes, edges of d or f bands and compounds of Pb, Bi or Po weren't tested."}, "notes": ["Masses are in electron masses, at the polar phonons' energy from each band edge, and α is the Fröhlich coupling. The model leaves out short-range forces, which can trap a carrier whatever its α.", "The remaining notes are on the crystal's structure and ground state.", "r²SCAN puts Cu's and Ag's filled d levels too high, so such a compound's gap is typically 0.6 to 1.1 eV too narrow, and can close."], "values": {"electron_frohlich_coupling": 0.455, "electron_polaron_binding_meV": 20, "electron_polaron_mass_m_e": 0.24, "hole_frohlich_coupling": 1.05, "hole_polaron_binding_meV": 46, "hole_polaron_mass_m_e": 1.6, "mean_longitudinal_polar_phonon_meV": 44}, "structure": {"cell": {"a": 5.342, "c": 10.63}, "sites": [["Cu", "2a", 0, 0, 0], ["Zn", "4d", 0, 0.5, 0.25], ["Al", "2b", 0, 0, 0.5], ["S", "8i", 0.2463, 0.2463, 0.3786]], "relaxed_in": "r²SCAN", "starting_structure": "a calculated one, made by putting other elements into a structure from the Materials Project or the Crystallography Open Database and relaxing it with the learned potential PET-OMat"}, "ground_state": {"method": "r²SCAN", "program": "dft", "energy_above_hull_meV_per_atom": 1, "magnetic_order": "none"}, "notes_on_the_results": {"notes": ["ε∞ is 5.72 and ε₀ is 8.30, and 1/ε∞ − 1/ε₀, as a mean over directions, is 0.0542. The longitudinal polar modes that screen most lie between 30 and 58 meV.", "Electrons, at Γ: the conductivity mass is 0.22, and α uses ⟨√m⟩² = 0.22. Summed over the polar modes, α is 0.45, and with a mean phonon of 44 meV the length √(ħ/2mω) is 19.8 Å. The polaron is bound by 20.1 meV, and its mass is 0.24.", "Holes, at Γ: the conductivity mass is 1.3, and α uses ⟨√m⟩² = 1.2. Summed over the polar modes, α is 1.05, and with a mean phonon of 44 meV the length √(ħ/2mω) is 8.6 Å. The polaron is bound by 46.4 meV, and its mass is 1.6. By direction and band, the masses run from about 0.42 to 1.6 or more, so one mass stands for them only roughly.", "Each band within 0.12 eV of an edge is calculated out to 0.4 Å⁻¹ from it, and interpolated smoothly between the calculated directions. The conductivity mass is from the carriers' mean squared speed in those bands, by Boltzmann's weights. Their kT is set to two fifths of the phonons' energy, so that a parabolic band's current would be carried at that energy.", "For the coupling and the range of masses, a band is taken as a parabola in each direction, which understates α and the polaron's mass where it flattens further out. Where it doesn't reach the phonons' energy, the parabola is fitted where it comes nearest to that, and is rough. In the coupling, a split-off band counts by its Boltzmann factor at 300 K, or is left out if it's over 0.04 eV away and flat in some direction. A polaron's mass is the conductivity mass times the factor that Feynman's whole solution gives for the ellipsoid that best fits its band."]}, "run_times": {"this_property": ["r²SCAN DFPT Γ-point phonons, permittivity and Born charges with their ground state (8 atoms, 5×5×5 k-mesh, 6×6×6 k-mesh for the field's response in a reduced basis): 67 s on 16 vCPUs (AMD EPYC).", "r²SCAN single point with band energies (8 atoms, 75 k-points, bands at 49 k-points): 12 s on 4 vCPUs (Intel Xeon).", "Together these used 19 vCPU-minutes."]}}